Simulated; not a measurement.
{"formula": "CsLi2TlBr6", "space_group": "P1", "property": "spin–orbit splittings at the band edges", "method": {"name": "r²SCAN with spin–orbit coupling", "program": "dft", "known_error": "In our tests on 11 semiconductors with no atom heavier than tellurium, r²SCAN's split-off energies were typically 5% under the measured ones (in Carrier and Wei, arXiv:cond-mat/0403409), while its gaps are usually too narrow, and its spin splittings have had only one test against measurement (Sakano et al., arXiv:1205.3005)."}, "notes": ["The bands, and so the gap, were made self-consistent with spin–orbit coupling, with no atom moved.", "The remaining notes are on the crystal's structure and ground state.", "The gap of a halide in r²SCAN+rVV10 is typically 25 to 35% too narrow, by our tests."], "caution": "The crystal's structure or ground state is in some doubt; see the notes after the results.", "structure": {"cell": {"a": 6.898, "b": 6.867, "c": 7.34, "alpha": 98.6, "beta": 98.83, "gamma": 109.79}, "sites": [["Cs", "1a", 0, 0, 0], ["Li", "1a", 0.6047, 0.1163, 0.5171], ["Li", "1a", 0.5665, 0.5639, 0.3292], ["Tl", "1a", 0.1158, 0.6094, 0.5189], ["Br", "1a", 0.3323, 0.3353, 0.4954], ["Br", "1a", 0.324, 0.7664, 0.2451], ["Br", "1a", 0.4361, 0.9254, 0.7795], ["Br", "1a", 0.7623, 0.3189, 0.2402], ["Br", "1a", 0.9108, 0.4339, 0.7741], ["Br", "1a", 0.8826, 0.8761, 0.4855]], "relaxed_in": "r²SCAN+rVV10", "starting_structure": "a calculated one from the Alexandria database"}, "values": {"r²SCAN_gap_without_the_coupling_eV": 1.81, "r²SCAN_gap_with_the_coupling_eV": 1.75, "valence_top_at": "Γ", "conduction_bottom_at": "Γ", "valence_spin_splitting_meV": 6, "valence_spin_splitting_coefficient_α_eV_Å": 0.17, "conduction_spin_splitting_meV": 0, "conduction_spin_splitting_coefficient_α_eV_Å": 0.06}, "ground_state": {"method": "r²SCAN+rVV10", "program": "dft", "energy_above_hull_meV_per_atom": 47, "magnetic_order": "none"}, "notes_on_the_results": {"notes": ["Without the coupling, neither edge is a threefold level that lies clear of the other bands, so no split-off energy is given.", "Spins at the valence edge: the band's two branches lie 5.7 meV apart. The edge lies 0.021 Å⁻¹ from Γ, where time reversal makes them meet, and under 1 meV higher than the band there. Near Γ they part by 2αk, with a linear coefficient α of 0.17 eV Å roughly along [1 1 0] and next to nothing across it. The spins keep mostly to one axis, roughly along [3 −2 0]. Their component along it makes up 98% of their squared length, with each direction of k weighted by its splitting squared. Rashba's pattern makes up 41% of the spins' squared length, with the same weights.", "Spins at the conduction edge: the band's two branches lie within 1 meV of each other. Near Γ they part by 2αk, with a linear coefficient α of 0.06 eV Å roughly along [1 2 0], under 0.05 along [2 −1 −2], and next to nothing at right angles to both. The spins mix Rashba's pattern with a radial one. Their component along any one axis makes up at most 80% of their squared length, with each direction of k weighted by its splitting squared. Rashba's pattern makes up 43% of the spins' squared length, with the same weights.", "The remaining notes are on the crystal's structure and ground state.", "The crystal's relaxation moved far from the starting structure."]}, "run_times": {"this_property": ["r²SCAN single point (10 atoms, 36 k-points): 16 s on 4 vCPUs (Intel Xeon).", "r²SCAN single point (10 atoms, 150 k-points): 14 s on 16 vCPUs (Intel Xeon).", "r²SCAN single point with band energies (10 atoms, 36 k-points, bands at 154 k-points): 13 s on 16 vCPUs (Intel Xeon).", "r²SCAN single point with band energies (10 atoms, 36 k-points, bands at 7 k-points): 24 s on 4 vCPUs (Intel Xeon).", "r²SCAN+SOC single point with band energies (10 atoms, 36 k-points, with a search for the band edges over many further k-points): 2.2 min on 16 vCPUs (Intel Xeon).", "Together these used 46 vCPU-minutes."]}}